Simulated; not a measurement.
{"formula": "Th2Al2Se", "space_group": "R-3m", "property": "electric field gradients and quadrupole couplings", "method": {"name": "r²SCAN+rVV10", "program": "dft", "known_error": "In our tests on 74 crystals, 83 quadrupole couplings of various elements lay typically 10% from the measured ones, and within 25% four times in five, though small ones can be far off."}, "notes": ["The gradients are for atoms at rest. Vzz is the tensor's principal value of largest size. A coupling is the size of eQVzz/h, for the isotope's tabulated quadrupole moment Q (Stone, IAEA, INDC(NDS)-0833, 2021).", "Spin–orbit coupling is left out, which can move the gradients at and beside Th. In our tests it moved some heavy elements' by next to nothing, and Bi's in Bi₂Se₃ by over half.", "We haven't compared a gradient at Th with measurement, so the known error doesn't cover it."], "caution": "Some of these results are doubtful; see the notes after them.", "values": {"sites": {"Th": {"Vzz_1e21_V_per_m2": 1.87, "asymmetry": 0.0, "isotope": "229Th", "quadrupole_coupling_size_MHz": 141, "highest_NQR_line_MHz": 42.2}, "Al": {"Vzz_1e21_V_per_m2": -0.24, "asymmetry": 0.0, "Vzz_axis": "along c", "isotope": "27Al", "quadrupole_coupling_size_MHz": 0.836, "highest_NQR_line_MHz": 0.251}, "Se": {"Vzz_1e21_V_per_m2": -2.74, "asymmetry": 0.0}}}, "structure": {"cell": {"a": 4.278, "c": 23.446}, "sites": [["Th", "6c", 0, 0, 0.4117], ["Al", "6c", 0, 0, 0.1695], ["Se", "3a", 0, 0, 0]], "relaxed_in": "r²SCAN+rVV10", "starting_structure": "a guess, made by putting other elements into another crystal's structure, and relaxing or resizing it with learned potentials"}, "ground_state": {"method": "r²SCAN+rVV10", "program": "dft", "energy_above_hull_meV_per_atom": 0, "magnetic_order": "none"}, "notes_on_the_results": {"notes": ["By Löwdin's projections, Al's p orbital along the axis of Vzz holds 0.89 electrons, and the two across it 0.75 each on average. These counts move charge from anions to cations, so they compare only between sites with like neighbours, and to about 0.03 electron. In our tests an imbalance of under 0.2 electron followed the gradient poorly.", "At Th and Se, a coarser mesh of k-points may change the gradient by up to a quarter, or by 0.04 × 10²¹ V/m² where it is small."]}, "run_times": {"this_property": ["r²SCAN+rVV10 single point with electric field gradients (5 atoms, 4,000 k-points): 13 s on 16 vCPUs (Intel Xeon).", "r²SCAN+rVV10 single point with electric field gradients (5 atoms, 1,728 k-points): 25 s on 4 vCPUs (Intel Xeon).", "r²SCAN+rVV10 single point (5 atoms, 864 k-points): 22 s on 4 vCPUs (Intel Xeon).", "Together these used 6.6 vCPU-minutes."]}}